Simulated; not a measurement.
{"material": "bilayer CrSbS₄", "family": "van der Waals bilayers", "design": {"layer": "CrSbS4"}, "joint": "bilayer CrSbS₄", "method": "Two layers in vacuum, at 0 K, with their atoms and lattice relaxed in r²SCAN+rVV10 (PAW, 500 eV, and 700 eV for the lattice). They are also pressed up to 1.2 Å closer and relaxed again, and the lower minimum is kept. Stiffnesses are those between the layers' centres of mass, with each plane of atoms free to move as a whole, and that for shear is the mean of two directions. The parted layers keep the joint's lattice. Where a crystal has two unlike gaps that alternate, only one is calculated. What is given for one layer is the bottom one's, and the top one may differ. A gap under 0.05 eV is given as 0. None is given unless r²SCAN+rVV10's runs agree in each atom's moment and in the direct gap at the zone's centre, and HSE06 keeps the atoms' spins. The starting order of the spins was picked from collinear starts in one layer, in three cells of twice the area, by single points in r²SCAN+rVV10. It needn't be the lowest, or the real crystal's. Another order replaces parallel spins, and a larger cell the layer's own, only if it is over 10 meV lower for each magnetic atom. No other spin state of the atoms, noncollinear order, order between the layers, stacking or charge-density wave is sought. The band gaps weren't checked against measurements.", "check_against_measurements": {"summary": "Against the shear modes of few-layer graphene, hBN and 18 stacks of chalcogenides, measured by Raman scattering or pump and probe, the mean shear stiffness was 38% off in a change between two of them, and it met the check's bar only without Bi₂Te₃ (Zhao et al., 2014), which had been set aside beforehand. It was too low in every case, and by 26 to 62% in the tellurides, among them MnBi₂Te₄ (Bartram et al., 2022), the only magnet or ternary, and one crystal's softer direction was threefold off (Froehlicher et al., 2017). Against breathing modes the normal stiffness was too low in 17 of 20 crystals, and most of its error is from Bi₂Te₃ and MnBi₂Te₄, whose measurements others contradict. The gap was 0.15 Å wider on average than 26 bulk crystals' (Crystallography Open Database), or 0.08 Å without the four whose outermost atoms are pnictogens. The work of separation missed its bar, and at 0.19 J/m² off in a change did no better than predicting none.", "properties": {"shear stiffness": {"bar": "met", "least_change_taken_as_resolved": "40%"}, "normal stiffness": {"bar": "missed, with an error in a change of 76% on all 20 crystals, against a bar of 28%, and 104% for predicting no change", "least_change_taken_as_resolved": "80%"}, "gap between the layers": {"bar": "missed, with an error in a change of 0.33 Å, against a bar of 0.15, and 0.64 for predicting no change", "least_change_taken_as_resolved": "0.35 Å"}}, "failed": {"work of separation": "an error in a change of 0.19 J/m², against a bar of 0.10 and 0.19 for predicting no change"}}, "caution": "Some of these results are doubtful; see the notes after them.", "start": "The layers began as they lie in a library's structure of the crystal, which a learned potential had relaxed, or had left as listed if it hardly moved it. The library doesn't list that structure as measured. Their gap began at 4.04 Å. Once relaxed, they were pressed 1.2 Å closer and relaxed again, which led to the same energy, within 0.002 J/m².", "spins": "Each layer of the joint began with 1 of its 2 magnetic atoms reversed, in a cell of twice the area. In the relaxed bilayer the magnetic atoms' moments, by Hirshfeld's division, have sizes of 2.80 μB on Cr. The cell's net moment is 0.00 μB.", "k_mesh": [15, 5], "values": {"normal_stiffness_GPa_per_nm": 48.8, "breathing_mode_per_cm": 34.4, "breathing_mode_share_of_rigid_motion": 1.0, "shear_stiffness_GPa_per_nm": 17.3, "shear_modes_per_cm": [19.3, 21.7], "gap_between_outermost_nuclei_angstrom": 2.965, "nearest_atoms": "S–S", "nearest_distance_angstrom": 3.65, "work_of_separation_J_per_m2": 0.266, "rigid_pull_angstrom_and_J_per_m2": [[-0.3605, 0.0453], [-0.1805, 0.0097], [-0.0005, 0.0], [0.1795, 0.0068], [0.3595, 0.0232], [0.5395, 0.0443], [0.7195, 0.0669], [0.8995, 0.0892], [1.0795, 0.1101]], "one_layer_as_it_lies_in_the_joint": {"method": "HSE06 without spin–orbit coupling", "band_gap_eV": 1.23}, "bilayer": {"method": "HSE06 without spin–orbit coupling", "band_gap_eV": 1.2}}, "structure_before_relaxing": {"lattice_angstrom": [[3.6199, 0.0, 0.0], [0.0, 12.1766, 0.0], [0.0, 0.0, 25.92]], "symbols": ["Cr", "S", "Sb", "S", "S", "S", "Cr", "S", "Sb", "S", "S", "S", "Cr", "S", "Sb", "S", "S", "S", "Cr", "S", "Sb", "S", "S", "S"], "positions_angstrom": [[1.81, 0.0, 9.504], [0.0, 5.155, 8.175], [0.0, 3.044, 9.504], [0.0, 0.933, 10.833], [1.81, 1.912, 8.068], [1.81, 4.176, 10.94], [1.81, 6.088, 9.504], [0.0, 11.244, 8.175], [0.0, 9.132, 9.504], [0.0, 7.021, 10.833], [1.81, 8.001, 8.068], [1.81, 10.264, 10.94], [1.81, 5.765, 16.416], [0.0, 4.832, 15.087], [0.0, 2.721, 16.416], [0.0, 0.61, 17.745], [1.81, 1.589, 14.98], [1.81, 3.853, 17.852], [1.81, 11.854, 16.416], [0.0, 10.921, 15.087], [0.0, 8.809, 16.416], [0.0, 6.698, 17.745], [1.81, 7.678, 14.98], [1.81, 9.941, 17.852]], "layer": [0, 0, 0, 0, 0, 0, 0, 0, 0, 0, 0, 0, 1, 1, 1, 1, 1, 1, 1, 1, 1, 1, 1, 1], "starting_moments_muB": [3.0, 0.0, 0.0, 0.0, 0.0, 0.0, -3.0, 0.0, 0.0, 0.0, 0.0, 0.0, 3.0, 0.0, 0.0, 0.0, 0.0, 0.0, -3.0, 0.0, 0.0, 0.0, 0.0, 0.0]}, "structure": {"lattice_angstrom": [[3.546, 0.0, 0.0], [0.0, 12.1717, 0.0], [0.0, 0.0, 25.92]], "symbols": ["Cr", "S", "Sb", "S", "S", "S", "Cr", "S", "Sb", "S", "S", "S", "Cr", "S", "Sb", "S", "S", "S", "Cr", "S", "Sb", "S", "S", "S"], "positions_angstrom": [[1.773, -0.204, 10.046], [0.0, 4.923, 8.7], [0.0, 2.842, 10.038], [0.0, 0.761, 11.387], [1.773, 1.727, 8.604], [1.773, 3.946, 11.478], [1.773, 5.882, 10.046], [0.0, 11.009, 8.7], [0.0, 8.928, 10.038], [0.0, 6.847, 11.387], [1.773, 7.813, 8.604], [1.773, 10.032, 11.478], [1.773, 5.967, 15.874], [0.0, 5.002, 14.534], [0.0, 2.921, 15.882], [0.0, 0.84, 17.221], [1.773, 1.817, 14.443], [1.773, 4.036, 17.317], [1.773, 12.053, 15.874], [0.0, 11.088, 14.534], [0.0, 9.007, 15.882], [0.0, 6.925, 17.221], [1.773, 7.903, 14.443], [1.773, 10.122, 17.317]], "layer": [0, 0, 0, 0, 0, 0, 0, 0, 0, 0, 0, 0, 1, 1, 1, 1, 1, 1, 1, 1, 1, 1, 1, 1], "moments_muB": [2.8, 0.03, 0.0, -0.03, -0.02, 0.02, -2.8, -0.03, 0.0, 0.03, 0.02, -0.02, 2.8, -0.03, 0.0, 0.03, 0.02, -0.02, -2.8, 0.03, 0.0, -0.03, -0.02, 0.02]}, "notes_on_the_results": {"warnings": ["The band gaps are those of this static order of the spins, and the bilayer's can depend strongly on the order between its layers. r²SCAN and HSE06 can give ordered moments, and with them a gap, to a crystal that is really a metal."]}, "run_times": ["r²SCAN+rVV10 relaxation of the lattice in the DFT code, 2 runs (24 atoms): 218 to 329 s each on 32 vCPUs (AMD EPYC, Intel Xeon).", "r²SCAN+rVV10 relaxation, 3 runs (12 to 24 atoms): 14 to 32 s each on 32 vCPUs (AMD EPYC, Intel Xeon).", "r²SCAN+rVV10 single points, 54 runs (24 atoms): 10 to 57 s each on 32 vCPUs (AMD EPYC, Intel Xeon).", "r²SCAN+rVV10 and HSE06 band edges (12 atoms): 189 s on 16 vCPUs (Intel Xeon).", "r²SCAN+rVV10 and HSE06 band edges (24 atoms): 134 s on 32 vCPUs (Intel Xeon)."]}